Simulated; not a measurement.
{"formula": "YScTeS", "space_group": "R3m", "property": "orbital make-up of the electronic states", "method": {"name": "r²SCAN, with Löwdin's projections of the states", "program": "our DFT code", "known_error": "In our tests on 61 crystals, our DFT code and VASP agreed within 0.05 eV on a centre and 1 point on a share nine times in ten, but another choice of orbitals often changes a share by 10 to 60% of itself, and typically moves a centre by 0.1 eV, or by 0.3 for an early metal's d and 0.7 for a metal's p."}, "notes": ["Our DFT code projects the states on free atoms' orbitals, made orthogonal by Löwdin's method, and our own script averages over energy, so counts and shares are approximate.", "A shell's centre is the mean energy of the middle 80% of its filled states, over all its element's atoms, and its marks are the means around their 10% and 90% points. Its count includes its share of the bonds, so a formally empty shell has one too.", "Energies are from the Fermi level, and states are counted down to −17 eV. A shell may have gaps between its marks, so its centre is a mean and needn't be a level. Weight in a distant band can pull a mark far out, and the centre too.", "Densities of states are of both spins, and are converged to about 5%, except beside narrow peaks and in dips. Those at the Fermi level are averaged over about 0.1 eV, so beside a steep edge they take in its tail.", "The rest of the states lies in shells that aren't named, such as most elements' outer s, or in no orbital, as between the atoms. Most metals' empty p shells aren't projected on, so their neighbours' counts and shares take in part of that weight.", "The d shells of Y and Sc are wide enough to take in part of the neighbours' states, so their weight in the filled states and at the Fermi level can be too high.", "These states are calculated without spin–orbit coupling, which would split Te 5p."], "structure": {"cell": {"a": 3.914, "c": 20.891}, "sites": [["Y", "3a", 0, 0, 0], ["Sc", "3a", 0, 0, 0.196], ["Te", "3a", 0, 0, 0.4344], ["S", "3a", 0, 0, 0.5957]], "relaxed_in": "r²SCAN", "starting_structure": "a calculated one from the Alexandria database"}, "values": {"filled_shells": {"Y 4d": {"electrons_per_atom": 2.3, "centre_eV": null, "lower_mark_eV": null, "upper_mark_eV": -0.7}, "Sc 3d": {"electrons_per_atom": 2.0, "centre_eV": -2.75, "lower_mark_eV": -7.9, "upper_mark_eV": -0.5}, "Te 5s": {"electrons_per_atom": 1.7, "centre_eV": -12.48, "lower_mark_eV": -13.0, "upper_mark_eV": -11.3}, "Te 5p": {"electrons_per_atom": 4.6, "centre_eV": -4.06, "lower_mark_eV": -5.9, "upper_mark_eV": -2.6}, "S 3p": {"electrons_per_atom": 4.6, "centre_eV": -5.79, "lower_mark_eV": -6.7, "upper_mark_eV": -4.5}}, "states_at_the_fermi_level_per_eV_per_atom": 0.12, "mean_states_per_eV_per_atom_in_ranges_from_the_fermi_level": {"−1.5 to 0 eV": 0.32, "−0.3 to 0 eV": 0.096, "0 to 0.3 eV": 0.38, "0 to 1.5 eV": 0.84}, "shares_at_the_fermi_level_percent": {"Sc 3d": 43, "Y 4d": 42, "Te 5p": 3, "S 3p": 3, "the rest": 9}, "states_at_the_fermi_level_per_eV_per_atom_of_its_element": {"Y 4d": 0.21, "Sc 3d": 0.21, "Te 5s": 0.002, "Te 5p": 0.014, "S 3p": 0.014}}, "ground_state": {"method": "r²SCAN", "program": "our DFT code", "energy_above_hull_meV_per_atom": 61, "magnetic_order": "none"}, "notes_on_the_results": {"notes": ["Part of Y 4d lies far down, among the s bands, which pull its lower mark down to −10.7 eV, and can pull its centre too, which comes out at −3.87 eV, so neither is given as a value.", "Within 1.5 eV of the Fermi level the density of states, per eV and atom and averaged over about 0.1 eV, is highest (1.46) at the upper end of that range. Within 1.5 eV of the Fermi level it is lowest (0.072) at −0.10 eV."]}, "run_times": {"this_property": ["Our DFT code, r²SCAN single point with density of states (4 atoms, 11×11×11 k-mesh, 20×20×20 k-mesh for the density of states): 19 s on 16 vCPUs (AMD EPYC)."]}}